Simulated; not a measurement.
{"formula": "LaFe5P3", "space_group": "Cmcm", "property": "plasma frequency and Fermi velocity", "method": {"name": "r²SCAN", "program": "The DFT code and BoltzTraP2 26.3.1", "known_error": "In our tests on 28 metals, its plasma frequencies missed the measured ones by 13% in the median and were mostly too high, most of all in the magnets Fe and FeSn, at 1.7 and 2.6 times the measured."}, "notes": ["BoltzTraP2 interpolated the bands from 949 irreducible k-points. The sums over the Fermi surface are at 300 K, without spin–orbit coupling. The plasma frequency is Drude's, unscreened. All electrons are taken to have one mean free path λ, which isn't calculated. Correlations that make electrons heavier are left out.", "These are the figures of the magnetic order that is given, and can change much with that order.", "The remaining notes are on the crystal's structure and ground state.", "r²SCAN puts the magnetic metals Cr, Fe and Co too low in energy beside many of their compounds, so one that has been made can seem unstable, most of all where that element is among its competing phases.", "r²SCAN can give a metal moments that are too large, or that the real one lacks, and can choose the wrong order."], "caution": "The crystal's structure or ground state is in some doubt; see the notes after the results.", "structure": {"cell": {"a": 3.723, "b": 11.959, "c": 11.649}, "sites": [["La", "4c", 0, 0.1542, 0.25], ["Fe", "4a", 0, 0, 0], ["Fe", "8f", 0, 0.191, 0.556], ["Fe", "8f", 0, 0.4365, 0.1445], ["P", "4c", 0, 0.8728, 0.25], ["P", "8f", 0, 0.3831, 0.5519]], "relaxed_in": "r²SCAN", "starting_structure": "a calculated one from the Open Quantum Materials Database"}, "values": {"plasma_frequency_eV": 2.48, "rms_fermi_velocity_1e5_m_per_s": 2.54, "resistivity_times_mean_free_path_1e-16_ohm_m2": 23.9, "lowest_plasma_frequency_eV": 1.68, "highest_plasma_frequency_eV": 3.33, "resistivity_times_mean_free_path_along_best_axis_1e-16_ohm_m2": 15.7, "resistivity_times_mean_free_path_along_worst_axis_1e-16_ohm_m2": 45.5, "spin_polarisation_of_current_percent": 39}, "ground_state": {"method": "r²SCAN", "program": "dft", "energy_above_hull_meV_per_atom": 25, "magnetic_order": "ferromagnetic"}, "notes_on_the_results": {"notes": ["The plasma frequency is 3.33 eV along a, 2.14 along b and 1.68 along c, with a root mean square of 2.48.", "The resistivity times λ is 15.7 × 10⁻¹⁶ Ω m² along a, 25.3 along b and 45.5 along c, with a harmonic mean of 23.9.", "The mean plasma frequency is 2.07 eV for the majority spin and 1.37 eV for the minority spin, which add in squares. In these sums the two spins have 0.23 and 0.30 states per eV and atom, with root-mean-square velocities of 3.23 and 1.85 × 10⁵ m/s. With one relaxation time, the current's spin polarisation is 39%, in favour of the majority spin.", "The remaining notes are on the crystal's structure and ground state.", "Learned potentials relaxed some other structures of this formula and put them higher, and DFT didn't calculate them, so one may still be lower."]}, "run_times": {"this_property": ["r²SCAN single point with band energies, 14 runs (18 atoms, 324 k-points, spin-polarised): from 38 s (bands at 68 k-points) to 1.8 min (bands at 160 k-points) on 16 vCPUs (AMD EPYC), summing to 14 min.", "BoltzTraP2, band interpolation and Boltzmann transport, 4 runs (18 atoms, 18 bands): from 4 s (68 irreducible k-points) to 8 s (949 irreducible k-points) on 4 vCPUs (Intel Xeon), summing to 21 s.", "Together these used 3.9 vCPU-hours."]}}